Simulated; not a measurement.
{"formula": "Rb2Pu2HfSe6", "space_group": "C2/m", "property": "effective masses", "method": {"name": "r²SCAN+rVV10 without spin–orbit coupling or phonons, as the bare bands' conductivity masses, averaged over each edge's carriers at 300 K", "program": "The DFT code and BoltzTraP2 26.3.1", "known_error": "We have no test on magnets or on bands as narrow as its electrons', whose masses depend strongly on the functional, and whose real carriers often hop as small polarons."}, "notes": ["A carrier's mass is the harmonic mean over directions.", "The distance to the next band is the least at one k-point, among the states within 0.1 eV of the edge.", "A density-of-states mass is that of one band with both spins which would hold as many carriers.", "The moments are held in their order, which a real crystal may have lost at 300 K. Another order, even of nearly the same energy, can halve or double a heavy mass.", "Values are capped at 50 mₑ. A heavier mass is only rough, and the interpolation's noise can make it far too light.", "In reality an actinide's 5f bands are much changed by spin–orbit coupling and by correlation, which are left out, so the figures for any edge that is made of them are only a rough guide.", "Coordinates of k are in the reciprocal axes of the conventional cell.", "The remaining notes are on the crystal's structure and ground state.", "A partly filled 5f shell has several states in r²SCAN, and a calculation can end in one that is up to 0.1 eV per atom above the lowest, with another gap and another ranking of the magnetic orders.", "r²SCAN puts the filled 5f levels of plutonium too high and the empty ones too low, so the real gap may be much wider than r²SCAN's.", "r²SCAN+rVV10 can choose the wrong magnetic order, or give one to a crystal that really has none."], "caution": "Some of these results are doubtful; see the notes after them.", "structure": {"cell": {"a": 7.228, "b": 12.284, "c": 8.369, "beta": 107.25}, "sites": [["Rb", "4g", 0, 0.1726, 0], ["Pu", "4h", 0, 0.3332, 0.5], ["Hf", "2c", 0, 0, 0.5], ["Se", "4i", 0.2419, 0, 0.3087], ["Se", "8j", 0.223, 0.1546, 0.6933]], "relaxed_in": "r²SCAN+rVV10", "starting_structure": "a calculated one from the Alexandria database"}, "values": {"electron_mass_mₑ": 12, "electron_masses_by_direction_mₑ": {"along b": 5.8, "along a": 13, "normal to the ab plane": "over 50"}, "electron_density_of_states_mass_mₑ": 7.4, "effective_density_of_conduction_states_at_300_K_per_cm3": 5e+20, "conduction_bottom_at": "zone-boundary point k = (0, 1, 0)", "distance_to_the_next_conduction_band_of_its_spin_eV": 0.0, "distance_to_the_conduction_bottom_of_the_other_spin_eV": 0.64, "hole_mass_mₑ": 0.67, "hole_masses_by_direction_mₑ": {"along a": 0.29, "along b": 0.98, "normal to the ab plane": 27}, "hole_density_of_states_mass_mₑ": 0.84, "effective_density_of_valence_states_at_300_K_per_cm3": 1.9e+19, "valence_top_at": "Γ", "distance_to_the_next_valence_band_of_its_spin_eV": 0.15, "distance_to_the_valence_top_of_the_other_spin_eV": 1.26}, "ground_state": {"method": "r²SCAN+rVV10", "program": "dft", "energy_above_hull_meV_per_atom": 9, "magnetic_order": "ferromagnetic", "kind_of_order_is_decided_in_this_method": false}, "notes_on_the_results": {"notes": ["Electrons, whose edge lies at the zone-boundary point k = (0, 1, 0): 5.77 mₑ along b, 12.9 along a and 290 normal to the ab plane, with a harmonic mean of 11.8. Their density-of-states mass, that of one band with both spins which would hold as many carriers as all their valleys do, is 7.40 mₑ. At the edge's own wavevector, the next band of its spin lies 0.19 eV higher. Among the states within 0.1 eV of the edge, that vertical distance falls to zero. The other spin's edge lies about 0.64 eV higher.", "The gap of these bands, 0.56 eV, is well under HSE06's, 1.61, so a light band's mass is probably too light.", "The remaining notes are on the crystal's structure and ground state.", "The ground state's moments on plutonium are the spins alone, without the orbital moments that spin–orbit coupling brings. The real moments on plutonium, and their order, may be quite different, or they may vanish.", "The magnetic order is undecided, since the lowest states are too close to rank with confidence."]}, "run_times": {"this_property": ["r²SCAN+rVV10 single point with band energies, 6 runs (11 atoms, 144 k-points, spin-polarised): from 78 s (bands at 55 k-points) to 5.6 min (bands at 291 k-points) on 16 vCPUs, summing to 22 min.", "BoltzTraP2, band interpolation and Boltzmann transport (11 atoms, 10 bands, 638 irreducible k-points): 34 s on 4 vCPUs (Intel Xeon).", "Together these used 6.0 vCPU-hours."]}}